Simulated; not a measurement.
{"formula": "CrGeOS", "space_group": "P1", "property": "orbital make-up of the electronic states", "method": {"name": "r²SCAN, with Löwdin's projections of the states", "program": "our DFT code", "known_error": "In our tests on 61 crystals, our DFT code and VASP agreed within 0.05 eV on a centre and 1 point on a share nine times in ten, but another choice of orbitals often changes a share by 10 to 60% of itself, and typically moves a centre by 0.1 eV, or by 0.3 for an early metal's d and 0.7 for a metal's p."}, "notes": ["Our DFT code projects the states on free atoms' orbitals, made orthogonal by Löwdin's method, and our own script averages over energy, so counts and shares are approximate.", "A shell's centre is the mean energy of the middle 80% of its filled states, over all its element's atoms, and its marks are the means around their 10% and 90% points. Its count includes its share of the bonds, so a formally empty shell has one too.", "What a shell has below the lowest energy that is counted, as in the 2s bands of N, O and F, is left out, so its count can be short.", "Energies are from the valence-band top, and states are counted down to −12 eV, or −17 for Ge 4s. A shell may have gaps between its marks, so its centre is a mean and needn't be a level. Weight in a distant band can pull a mark far out, and the centre too.", "The shares of the highest filled and the lowest empty state are means over any states that are degenerate with them. Those within 0.3 eV can differ, since a flatter band nearby can outweigh that state.", "The rest of the states lies in shells that aren't named, such as most elements' outer s, or in no orbital, as between the atoms. Most metals' empty p shells aren't projected on, so their neighbours' counts and shares take in part of that weight.", "The remaining notes are on the crystal's structure and ground state.", "r²SCAN can choose the wrong magnetic order, or give one to a crystal that really has none."], "caution": "The crystal's structure or ground state is in some doubt; see the notes after the results.", "structure": {"cell": {"a": 3.201, "b": 4.836, "c": 5.116, "alpha": 108.4, "beta": 90.17, "gamma": 109.07}, "sites": [["Cr", "1a", 0, 0, 0], ["Ge", "1a", 0.8328, 0.6645, 0.373], ["O", "1a", 0.6264, 0.2548, 0.1699], ["S", "1a", 0.31, 0.6146, 0.7209]], "relaxed_in": "r²SCAN", "starting_structure": "a calculated one from the Alexandria database"}, "values": {"filled_shells": {"Cr 3d": {"electrons_per_atom": 4.5, "centre_eV": -1.87, "lower_mark_eV": -5.1, "upper_mark_eV": -0.5}, "Ge 4s": {"electrons_per_atom": 1.5, "centre_eV": -7.03, "lower_mark_eV": -10.9, "upper_mark_eV": -1.5}, "Ge 4p": {"electrons_per_atom": 1.6, "centre_eV": -4.29, "lower_mark_eV": -6.3, "upper_mark_eV": -1.4}, "O 2p": {"electrons_per_atom": 5.0, "centre_eV": -4.88, "lower_mark_eV": -7.6, "upper_mark_eV": -2.3}, "S 3p": {"electrons_per_atom": 4.5, "centre_eV": -3.87, "lower_mark_eV": -6.9, "upper_mark_eV": -1.9}}, "shares_within_0.3_eV_of_the_valence_band_top_percent": {"Cr 3d": 57, "Ge 4s": 12, "S 3p": 11, "Ge 4p": 8, "O 2p": 6, "the rest": 6}, "shares_within_0.3_eV_of_the_conduction_band_bottom_percent": {"Ge 4p": 43, "Cr 3d": 25, "S 3p": 14, "O 2p": 6, "Ge 4s": 3, "the rest": 9}, "shares_of_the_highest_filled_state_percent": {"Cr 3d": 54, "S 3p": 15, "Ge 4s": 12, "Ge 4p": 7, "O 2p": 7, "the rest": 5}, "shares_of_the_lowest_empty_state_percent": {"Ge 4p": 47, "Cr 3d": 20, "S 3p": 18, "O 2p": 4, "Ge 4s": 1, "the rest": 10}}, "ground_state": {"method": "r²SCAN", "program": "our DFT code", "energy_above_hull_meV_per_atom": 375, "magnetic_order": "antiferromagnetic"}, "notes_on_the_results": {"notes": ["The remaining notes are on the crystal's structure and ground state.", "The crystal's relaxation moved far from the starting structure.", "The crystal's structure is within 0.1 Å of space group Cm.", "The crystal's relaxation began in space group Cm with 4 atoms in the primitive cell, and didn't keep that symmetry.", "Without a U, the gap in r²SCAN of a compound with moments on an open d shell can be several times too narrow."]}, "run_times": {"this_property": ["Our DFT code, r²SCAN single point with density of states (8 atoms, 210 k-points, 1,404-point k-mesh for the density of states, spin-polarised): 14 min on 4 vCPUs (Intel Xeon)."]}}